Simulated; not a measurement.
{"formula": "SbSeI", "space_group": "Pnma", "property": "formation and cohesive energy", "units": {"formation energy": "eV per atom", "cohesive energy": "eV per atom"}, "notes": ["The measured volume is a single paper's, mostly at room temperature, and other papers' can differ from it by 1 or 2%.", "These energies are for 0 K, without zero-point motion, and without spin–orbit coupling unless their method names it.", "The starting structure is a measured one from the Crystallography Open Database, with 12 atoms in the primitive cell.", "A method without structure_from relaxed the crystal itself. Its time sums all of its runs on this crystal, with any search of magnetic orders. A method with structure_from starts from that ground state, whose runs its time leaves out, and so does one with relaxed_again_from, which then relaxes the crystal by its own method. Runs on elements and free atoms, which many crystals share, are mostly left out too. Machines differ, so like runs' times can differ severalfold. K-points are counted before symmetry."], "caution": "Some of these results are doubtful; see the notes after them.", "calculated": {"the local density approximation": [{"method": "LDA", "program": "our DFT code", "notes": ["Its PAW files were made for PBE, and in tests two programs' LDA formation energies typically differed by 0.01 eV per atom, and by 0.02 in oxides."], "values": {"formation energy": -0.315}, "volume_above_measured_percent": -5.5, "vCPU_hours": 0.15, "longest_run": "Our DFT code, LDA relaxation (12 atoms, 36 k-points, 10 steps): 17 s on 4 vCPUs (AMD EPYC)"}], "GGAs": [{"method": "AM05", "program": "VASP 6.6.1", "caution": "Some of these results are doubtful; see the notes after them.", "values": {"formation energy": -0.311}, "volume_above_measured_percent": 11.6}, {"method": "BLYP", "program": "our DFT code", "caution": "Some of these results are doubtful; see the notes after them.", "values": {"formation energy": -0.298}, "volume_above_measured_percent": 74.1, "vCPU_hours": 0.19, "longest_run": "Our DFT code, BLYP relaxation (12 atoms, 36 k-points, 14 steps): 46 s on 4 vCPUs (AMD EPYC)", "notes_on_the_results": {"notes": ["Its layers, chains or molecules are all but unbound in this functional, so its volume probably depends on where the relaxation stopped."]}}, {"method": "PBE", "program": "VASP 6.6.1", "values": {"formation energy": -0.319}, "volume_above_measured_percent": 15.5}, {"method": "PBE", "program": "our DFT code", "values": {"formation energy": -0.325}, "volume_above_measured_percent": 16.0, "vCPU_hours": 0.14, "longest_run": "Our DFT code, PBE relaxation (12 atoms, 36 k-points, 12 steps): 27 s on 4 vCPUs (AMD EPYC)"}, {"method": "PBEsol", "program": "our DFT code", "values": {"formation energy": -0.322}, "volume_above_measured_percent": -1.0, "vCPU_hours": 0.15, "longest_run": "Our DFT code, PBEsol single point with band energies (12 atoms, 36 k-points, bands at 68 k-points): 28 s on 4 vCPUs (AMD EPYC)"}, {"method": "PBEsol", "program": "VASP 6.6.1", "values": {"formation energy": -0.315}, "volume_above_measured_percent": -0.9}, {"method": "revPBE", "program": "our DFT code", "caution": "Some of these results are doubtful; see the notes after them.", "values": {"formation energy": -0.315}, "volume_above_measured_percent": 76.4, "vCPU_hours": 0.22, "longest_run": "Our DFT code, revPBE relaxation (12 atoms, 36 k-points, 20 steps): 69 s on 4 vCPUs (AMD EPYC)", "notes_on_the_results": {"notes": ["Its layers, chains or molecules are all but unbound in this functional, so its volume probably depends on where the relaxation stopped."]}}, {"method": "RPBE", "program": "our DFT code", "caution": "Some of these results are doubtful; see the notes after them.", "values": {"formation energy": -0.319}, "volume_above_measured_percent": 64.2, "vCPU_hours": 0.17, "longest_run": "Our DFT code, RPBE relaxation (12 atoms, 36 k-points, 14 steps): 43 s on 4 vCPUs (AMD EPYC)", "notes_on_the_results": {"notes": ["Its layers, chains or molecules are all but unbound in this functional, so its volume probably depends on where the relaxation stopped."]}}], "GGAs with dispersion forces": [{"method": "BEEF-vdW", "program": "VASP 6.6.1", "values": {"formation energy": -0.329}, "volume_above_measured_percent": 17.6}, {"method": "optB86b-vdW", "program": "VASP 6.6.1", "values": {"formation energy": -0.326}, "volume_above_measured_percent": 1.7}, {"method": "optB88-vdW", "program": "VASP 6.6.1", "values": {"formation energy": -0.327}, "volume_above_measured_percent": 5.2}, {"method": "PBE+D3", "program": "our DFT code", "values": {"formation energy": -0.327}, "volume_above_measured_percent": -1.2, "vCPU_hours": 0.16, "longest_run": "Our DFT code, PBE+D3 single point with band energies (12 atoms, 36 k-points, bands at 67 k-points): 30 s on 4 vCPUs (AMD EPYC)"}, {"method": "rev-vdW-DF2", "program": "VASP 6.6.1", "values": {"formation energy": -0.324}, "volume_above_measured_percent": 2.2}, {"method": "revPBE+D3", "program": "our DFT code", "values": {"formation energy": -0.33}, "volume_above_measured_percent": -4.6, "vCPU_hours": 0.24, "longest_run": "Our DFT code, revPBE+D3 single point with band energies (12 atoms, 36 k-points, bands at 69 k-points): 31 s on 4 vCPUs (AMD EPYC)"}, {"method": "rVV10", "program": "VASP 6.6.1", "values": {"formation energy": -0.314}, "volume_above_measured_percent": 6.6}, {"method": "vdW-DF-cx", "program": "VASP 6.6.1", "values": {"formation energy": -0.324}, "volume_above_measured_percent": -1.2}, {"method": "vdW-DF2", "program": "VASP 6.6.1", "values": {"formation energy": -0.313}, "volume_above_measured_percent": 20.5}, {"method": "vdW-DF3-opt2", "program": "VASP 6.6.1", "values": {"formation energy": -0.323}, "volume_above_measured_percent": 0.9}], "meta-GGAs": [{"method": "LAK", "program": "VASP 6.6.1", "values": {"formation energy": -0.302}, "volume_above_measured_percent": 15.4}, {"method": "MS2", "program": "VASP 6.6.1", "values": {"formation energy": -0.303}, "volume_above_measured_percent": 5.6}, {"method": "OFR2", "program": "VASP 6.6.1", "notes": ["In our tests this functional took one or more elements, which it isn't run on, to energies that seem too low by over 0.1 eV per atom. A compound could do the same."], "values": {"formation energy": -0.331}, "volume_above_measured_percent": 1.4}, {"method": "revTPSS", "program": "VASP 6.6.1", "notes": ["In our tests this functional took one or more elements, which it isn't run on, to energies that seem too low by over 0.1 eV per atom. A compound could do the same."], "values": {"formation energy": -0.352}, "volume_above_measured_percent": 3.2}, {"method": "r²SCAN", "program": "our DFT code", "values": {"formation energy": -0.363, "cohesive energy": 2.47}, "volume_above_measured_percent": 8.8, "vCPU_hours": 0.55, "longest_run": "Our DFT code, r²SCAN relaxation (12 atoms, 36 k-points, 10 steps): 3.0 min on 4 vCPUs (Intel Xeon)"}, {"method": "r²SCAN", "program": "VASP 6.6.1", "values": {"formation energy": -0.362, "cohesive energy": 2.47}, "volume_above_measured_percent": 9.3}, {"method": "r²SCAN", "program": "ABINIT 10.8.3", "values": {"formation energy": -0.365}, "volume_above_measured_percent": 8.9}, {"method": "r²SCAN+D3", "program": "our DFT code", "values": {"formation energy": -0.362}, "volume_above_measured_percent": 3.3, "vCPU_hours": 0.23, "longest_run": "Our DFT code, r²SCAN+D3 relaxation (12 atoms, 36 k-points, 10 steps): 25 s on 4 vCPUs (AMD EPYC)"}, {"method": "r²SCAN+D4", "program": "our DFT code", "values": {"formation energy": -0.361}, "volume_above_measured_percent": 4.4, "vCPU_hours": 0.22, "longest_run": "Our DFT code, r²SCAN+D4 relaxation (12 atoms, 36 k-points, 9 steps): 23 s on 4 vCPUs (AMD EPYC)"}, {"method": "r²SCAN+rVV10", "program": "our DFT code", "values": {"formation energy": -0.366, "cohesive energy": 2.68}, "volume_above_measured_percent": 2.8, "vCPU_hours": 0.86, "longest_run": "Our DFT code, r²SCAN+rVV10 single point (12 atoms, 36 k-points, spin-polarised): 1.7 min on 4 vCPUs (Intel Xeon)"}, {"method": "r²SCAN-L", "program": "VASP 6.6.1", "notes": ["In our tests this functional took one or more elements, which it isn't run on, to energies that seem too low by over 0.1 eV per atom. A compound could do the same."], "values": {"formation energy": -0.348}, "volume_above_measured_percent": 9.1}, {"method": "SCAN", "program": "VASP 6.6.1", "values": {"formation energy": -0.292}, "volume_above_measured_percent": 7.0}, {"method": "r²SCAN+rVV10, corrected for spin–orbit coupling", "program": "our DFT code", "structure_from": "r²SCAN+rVV10", "spin_orbit_shift_from": {"formation energy": "r²SCAN+rVV10+SOC in our DFT code"}, "values": {"formation energy": -0.353}, "vCPU_hours": 5.3, "longest_run": "Our DFT code, r²SCAN+rVV10+SOC single point with band energies (12 atoms, 16 k-points, with a search for the band edges over many further k-points): 19 min on 16 vCPUs (Intel Xeon)"}, {"method": "r²SCAN, corrected for spin–orbit coupling", "program": "our DFT code", "structure_from": "r²SCAN", "spin_orbit_shift_from": {"formation energy": "r²SCAN+SOC in our DFT code"}, "values": {"formation energy": -0.35}, "vCPU_hours": 3.1, "longest_run": "Our DFT code, r²SCAN+SOC single point with band energies (12 atoms, 16 k-points, with a search for the band edges over many further k-points): 11 min on 16 vCPUs (AMD EPYC)"}], "hybrid functionals": [{"method": "HSE06", "program": "our DFT code", "values": {"formation energy": -0.341}, "volume_above_measured_percent": 11.6, "vCPU_hours": 3.8, "longest_run": "Our DFT code, HSE06 relaxation (12 atoms, 12 k-points, 9 steps): 6.3 min on 16 vCPUs (AMD EPYC)"}, {"method": "HSE06", "program": "VASP 6.6.1", "values": {"formation energy": -0.338}, "volume_above_measured_percent": 9.0}, {"method": "HSE06+D3", "program": "our DFT code", "values": {"formation energy": -0.351}, "volume_above_measured_percent": -5.3, "vCPU_hours": 3.0, "longest_run": "Our DFT code, HSE06+D3 relaxation (12 atoms, 20 k-points, 7 steps): 6.5 min on 16 vCPUs (AMD EPYC)"}, {"method": "HSEsol", "program": "our DFT code", "values": {"formation energy": -0.351}, "volume_above_measured_percent": 0.4, "vCPU_hours": 3.0, "longest_run": "Our DFT code, HSEsol relaxation (12 atoms, 12 k-points, 9 steps): 6.8 min on 16 vCPUs (AMD EPYC)"}, {"method": "PBE0", "program": "our DFT code", "values": {"formation energy": -0.345}, "volume_above_measured_percent": 11.0, "vCPU_hours": 0.93, "longest_run": "Our DFT code, PBE0 relaxation (12 atoms, 12 k-points, 9 steps): 99 s on 16 vCPUs (AMD EPYC)"}, {"method": "r²SCAN0", "program": "our DFT code", "values": {"formation energy": -0.363}, "volume_above_measured_percent": 7.8, "vCPU_hours": 0.76, "longest_run": "Our DFT code, r²SCAN0 single point with band energies (12 atoms, 32 k-points, bands at 4 k-points): 73 s on 16 vCPUs (AMD EPYC)"}, {"method": "r²SCANh", "program": "our DFT code", "values": {"formation energy": -0.364}, "volume_above_measured_percent": 8.6, "vCPU_hours": 0.7, "longest_run": "Our DFT code, r²SCANh relaxation (12 atoms, 12 k-points, 5 steps): 55 s on 16 vCPUs (AMD EPYC)"}, {"method": "HSE06, corrected for spin–orbit coupling", "program": "our DFT code", "structure_from": "HSE06", "spin_orbit_shift_from": {"formation energy": "r²SCAN+SOC in our DFT code"}, "values": {"formation energy": -0.328}, "vCPU_hours": 6.2, "longest_run": "Our DFT code, r²SCAN+SOC single point with band energies (12 atoms, 16 k-points, with a search for the band edges over many further k-points): 13 min on 16 vCPUs (AMD EPYC)"}]}, "without_a_value": [{"methods": ["B3LYP in our DFT code"], "why": "It ran, and gave no value of this that we count. Its report says: Elemental Sb couldn't be calculated in B3LYP, so there is no formation energy."}], "notes_on_the_results": {"notes_on_several_methods": [{"methods": ["AM05", "BLYP", "revPBE", "RPBE"], "note": "Its relaxation moved far from the starting structure, so its bonding may differ from the real crystal's."}]}}